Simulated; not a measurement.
{"formula": "LiNiH3", "space_group": "Pm-3m", "property": "orbital make-up of the electronic states", "method": {"name": "r²SCAN, with Löwdin's projections of the states", "program": "our DFT code", "known_error": "In our tests on 61 crystals, our DFT code and VASP agreed within 0.05 eV on a centre and 1 point on a share nine times in ten, but another choice of orbitals often changes a share by 10 to 60% of itself, and typically moves a centre by 0.1 eV, or by 0.3 for an early metal's d and 0.7 for a metal's p."}, "notes": ["Our DFT code projects the states on free atoms' orbitals, made orthogonal by Löwdin's method, and our own script averages over energy, so counts and shares are approximate.", "A shell's centre is the mean energy of the middle 80% of its filled states, over all its element's atoms, and its marks are the means around their 10% and 90% points. Its count includes its share of the bonds, so a formally empty shell has one too.", "Energies are from the Fermi level, and states are counted down to −12 eV. A shell may have gaps between its marks, so its centre is a mean and needn't be a level. Weight in a distant band can pull a mark far out, and the centre too.", "Densities of states are of both spins, and are converged to about 5%, except beside narrow peaks and in dips. Those at the Fermi level are averaged over about 0.1 eV, so beside a steep edge they take in its tail.", "The rest of the states lies in shells that aren't named, such as most elements' outer s, or in no orbital, as between the atoms. Most metals' empty p shells aren't projected on, so their neighbours' counts and shares take in part of that weight."], "values": {"filled_shells": {"Ni 3d": {"electrons_per_atom": 8.9, "centre_eV": -2.6, "lower_mark_eV": -5.4, "upper_mark_eV": -1.3}, "H 1s": {"electrons_per_atom": 1.3, "centre_eV": -6.02, "lower_mark_eV": -8.8, "upper_mark_eV": -3.5}}, "states_at_the_fermi_level_per_eV_per_atom": 0.14, "mean_states_per_eV_per_atom_in_ranges_from_the_fermi_level": {"−1.5 to 0 eV": 0.18, "−0.3 to 0 eV": 0.15, "0 to 0.3 eV": 0.13, "0 to 1.5 eV": 0.12}, "shares_at_the_fermi_level_percent": {"Ni 3d": 57, "H 1s": 29, "the rest": 14}, "states_at_the_fermi_level_per_eV_per_atom_of_its_element": {"Ni 3d": 0.39, "H 1s": 0.068}}, "structure": {"cell": {"a": 3.216}, "sites": [["Li", "1a", 0, 0, 0], ["Ni", "1b", 0.5, 0.5, 0.5], ["H", "3c", 0, 0.5, 0.5]], "relaxed_in": "r²SCAN", "starting_structure": "a calculated one from the Materials Cloud three-dimensional crystals database, as copied in the data set Massive Atomic Diversity"}, "ground_state": {"method": "r²SCAN", "program": "our DFT code", "energy_above_hull_meV_per_atom": 0, "magnetic_order": "none"}, "notes_on_the_results": {"notes": ["Within 1.5 eV of the Fermi level the density of states, per eV and atom and averaged over about 0.1 eV, is highest (0.43) at the lower end of that range. Within 1.5 eV of the Fermi level it is lowest (0.10) at the upper end of that range."]}, "run_times": {"this_property": ["Our DFT code, r²SCAN single point with density of states (5 atoms, 11×11×11 k-mesh, 20×20×20 k-mesh for the density of states): 5 s on 4 vCPUs (AMD EPYC)."]}}